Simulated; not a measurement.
{"material": "amorphous Ge₀.₉Ti₀.₁O₂ on GaN", "family": "amorphous insulators on GaN and silicon carbide", "design": {"channel": "GaN", "host": "Ge", "guest": "Ti", "share": 0.1, "nitrogen": 0}, "what": "band alignment of amorphous Ge₀.₉Ti₀.₁O₂ on GaN(0001)", "method": "The line-up is the mean of 10 stacks in r²SCAN, and the insulator's edges are the median of 6 vibrating cells in dielectric-dependent PBE0. All were quenched with the learned potential PET-MAD. The channel's edges are HSE06's, with spin–orbit coupling. The code is our DFT code, but for the channel's lattice and spin–orbit shift and the permittivity, which are VASP's. The interfaces are abrupt, with no interlayer. A stack has a gap if r²SCAN gives it over 0.3 eV at its one k-point. The others are averaged in, and the barriers are unsound if they are the majority. The optical permittivity is from r²SCAN in VASP.", "check_against_measurements": {"summary": "Barriers for holes were compared with 18 photoemission values from three groups, mostly of simple oxides on GaN. A change of insulator within one group's values was 0.63 eV off, against 1.03 eV for predicting no change, but among the metal oxides alone it was hardly better than predicting no change. Barriers for electrons failed the same check (1.6 eV off, no better than no change), and oxynitrides, the interface's own dipole and the other properties are unchecked.", "properties": {"barrier for holes": {"bar": "missed, with an error in a change of 0.63 eV, where 0.5 was allowed and predicting no change gives 1.03", "least_change_taken_as_resolved": "0.65 eV"}}, "failed": {"barrier for electrons": "an error in a change of 1.63 eV, against a bar of 0.50 and 1.60 for predicting no change"}}, "known_limit": "Against 12 measured cases on GaN and SiC, ten of this method's conduction edges were within about 0.8 eV, as often high as low. MgO's was about 3 eV too low, and that of an oxide of Al and Ti 1.5 eV too high. So a change in the barrier for electrons between insulators was no better than predicting none.", "caveats": ["By our own rule, a cell is partly crystallised if its cations' strongest Bragg peak is over half a perfect crystal's. Glassy ones have 0.15 to 0.4 of it, and some lie between.", "The hybrid's gaps of these glasses can miss those of real films by about 2 eV either way. Silica's is 9.9 eV against a measured 8.9 (Afanas'ev and Stesmans, 2000), and MgO's barriers on GaN are 2.3 eV for holes and 0.1 for electrons, against a measured 1.2 and 2.8 (Supardan and colleagues, 2019)."], "percent_of_stacks_with_a_gap": 100.0, "channel_gap_ev": 3.154, "values": {"electron_barrier_ev": 1.219, "hole_barrier_ev": 2.372, "insulator_gap_ev": 6.745, "density_g_cm3": 3.523, "optical_permittivity": 2.685}, "standard_errors_of_sampling": {"electron_barrier_ev": 0.156, "hole_barrier_ev": 0.171, "insulator_gap_ev": 0.159, "density_g_cm3": 0.068, "optical_permittivity": 0.035}, "partly_crystallised_but_counted_with_the_rest": {"stacks": "0 of 10", "cells_of_the_glass": "0 of 6"}, "definitions": "The barrier for holes is the channel's valence edge less the insulator's, and that for electrons is the insulator's conduction edge less the channel's. By our own rule, the glass's valence edge passes over one filled level for every 20 anions, which in oxides usually puts it 0.2 to 0.7 eV under the highest, and with nitrogen can put it further. Its conduction edge passes over up to as many empty levels that are spread over fewer than ten atoms.", "run_times": ["r²SCAN and HSE06 on the channel's crystal in our DFT code (4 atoms): 11 s on 16 vCPUs (Intel Xeon).", "melt, quench and vibrations of the glass with PET-MAD, 6 runs (114 atoms): 1,868 to 2,656 s each on 4 vCPUs (AMD EPYC).", "r²SCAN relaxation of the glass in our DFT code, 6 runs (114 atoms): 169 to 753 s each on 16 vCPUs (AMD EPYC).", "levels of the glass in our DFT code, once with HSE06 and twice with dielectric-dependent PBE0, 6 runs (114 atoms): 479 to 889 s each on 16 vCPUs (AMD EPYC, Intel Xeon).", "melt and quench of the insulator on the channel with PET-MAD, 10 runs (297 atoms): 1,477 to 2,545 s each on 16 vCPUs (AMD EPYC).", "r²SCAN relaxation of the stack in our DFT code, 10 runs (387 atoms): 447 to 1,487 s each on 16 vCPUs (Intel Xeon)."]}